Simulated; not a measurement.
{"formula": "NaAu(IO3)4", "space_group": "P1", "property": "refractive index and optical absorption", "method": {"name": "r²SCAN by independent particles, moved to HSE06's gap, without excitons, local fields, phonons or spin–orbit coupling", "program": "dft", "known_error": "In our tests on 54 crystals with direct gaps over 1.2 eV, it missed the refractive index measured below the gap by 3% on average, while Abbe numbers were about a quarter too high, and absorption near the edge was often only half the measured."}, "notes": ["Local fields, which are strong in a molecule or a molecular ion, would lower the index most along its bonds, and can halve the birefringence. If p, d or f levels of Au and I form a band edge, spin–orbit coupling mixes them, which can brighten a weak or forbidden transition, though not one that parity forbids.", "The onsets share the error of HSE06's gap. In our tests on 150 semiconductors to which it gave 1 to 4 eV, HSE06 missed the measured gap by 0.3 eV on average, and was up to about 1 eV too narrow in ionic ones.", "Coordinates of k are in the reciprocal axes of the conventional cell.", "The remaining notes are on the crystal's structure and ground state.", "A real form can lie above another if it is made at high pressure or temperature. DFT can also misrank two forms, as r²SCAN puts rutile above anatase, and hcp Co above bcc.", "In our tests on compounds of Rh, Ir, Pd, Pt or Au with oxygen or a halogen, the gap in r²SCAN was typically 30 to 50% narrower than HSE06's, which may itself be too wide."], "values": {"refractive_index_at_long_wavelengths": 2.06, "electronic_permittivity": 4.24, "refractive_index_at_589_nm": 2.13, "refractive_index_at_589_nm_by_polarisation": {"at 9° from a": 2.0, "at 26° from b": 2.16, "at 17° from c": 2.23}, "birefringence_at_long_wavelengths": 0.203, "birefringence_at_589_nm": 0.235, "abbe_number": 19, "onset_of_direct_absorption_at_1_per_μm_eV": 3.64, "onset_above_band_gap_eV": 0.04, "onset_of_direct_absorption_at_10_per_μm_eV": 3.83, "direct_absorption_at_589_nm_per_μm": 0, "efficiency_of_an_ideal_solar_cell_0.5_μm_thick_by_direct_absorption_percent": 0.7}, "structure": {"cell": {"a": 5.56, "b": 7.022, "c": 8.223, "alpha": 106.17, "beta": 95.71, "gamma": 110.17}, "sites": [["Na", "1a", -0.0083, -0.007, 0.0094], ["Au", "1a", 0.2297, 0.0044, 0.464], ["I", "1a", 0.3263, 0.6311, 0.1607], ["I", "1a", 0.331, 0.7065, 0.6967], ["I", "1a", 0.6397, 0.3518, 0.8476], ["I", "1a", 0.708, 0.3058, 0.3309], ["O", "1a", 0.0369, 0.382, 0.0881], ["O", "1a", 0.089, 0.7833, 0.5749], ["O", "1a", 0.1112, 0.7863, 0.2296], ["O", "1a", 0.1803, 0.7228, 0.8811], ["O", "1a", 0.3134, 0.233, 0.691], ["O", "1a", 0.3508, 0.2209, 0.3452], ["O", "1a", 0.4657, 0.6452, 0.3725], ["O", "1a", 0.4893, 0.3127, 0.0283], ["O", "1a", 0.6051, 0.9645, 0.7715], ["O", "1a", 0.6492, 0.6214, 0.8821], ["O", "1a", 0.7081, 0.046, 0.221], ["O", "1a", 0.8456, 0.3395, 0.5509]], "relaxed_in": "r²SCAN", "starting_structure": "a measured one from the Crystallography Open Database"}, "ground_state": {"method": "r²SCAN", "program": "dft", "energy_above_hull_meV_per_atom": 7, "magnetic_order": "none"}, "notes_on_the_results": {"notes": ["Every transition is moved up by 1.04 eV, which makes the least direct gap 3.63 eV, as in HSE06. The band gap in HSE06 is 3.60 eV, and without phonons nothing is absorbed between the two.", "The transition across r²SCAN's least direct gap, at the zone-boundary point k = (0.5, 0, −0.5), is weak: its Kane energy 2|p|²/m is 0.03 eV, as a mean over polarisations. The first transition at that point whose mean Kane energy is 1 eV or more lies 1.61 eV higher.", "The polarisations' onsets lie close together: their spread, from where one reaches 1 per μm to where all do, is 0.02 eV.", "Up to 11 eV, the mean ε₂, smoothed, has peaks of 1.5 at 4.5 eV and 5.7 at 6.2 eV.", "The remaining notes are on the crystal's structure and ground state.", "The crystal lies 7 meV per atom above another structure of this formula, a measured one (COD 4336341) in space group P2_1/c."]}, "run_times": {"this_property": ["HSE06 single point with band energies (18 atoms, 48 k-points, bands at 7 k-points): 70 s on 16 vCPUs (AMD EPYC).", "r²SCAN single point with independent-particle optics (18 atoms, 60 k-points, 59 empty bands): 13 min on 4 vCPUs (AMD EPYC).", "r²SCAN single point with independent-particle optics (18 atoms, 60 k-points, 1 k-point for the optics, 30 empty bands): 20 s on 16 vCPUs (AMD EPYC).", "Together these used 76 vCPU-minutes."]}}